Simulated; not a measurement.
{"material": "amorphous In₈₉Sn₆Ga₅ oxide", "family": "amorphous oxide semiconductors", "design": {"base": "In", "second": "Sn", "second_percent": 6, "third": "Ga", "third_percent": 5, "fourth": null, "fourth_percent": 0}, "nominal_atomic_percent": {"Ga": 1.98, "In": 35.18, "O": 60.47, "Sn": 2.37}, "method": "The learned potential PET-MAD-S 1.6 cooled 6 melts of about 100 atoms (starting temperature 3200 to 3400 K) at 70 to 210 K/ps, with its pressure corrected to DFT's, to 45% of their starting temperature, and then to 300 K in a few ps. r²SCAN+rVV10 then relaxed each glass's atoms and volume at 0 K. Springs kept the hot anions from pairing. So fast a quench leaves more disorder than a real glass has, and the composition may really crystallise or unmix. VASP then calculated the cells in r²SCAN+rVV10 at one k-point, without spin. A cell counts as relaxed if no force is over 0.15 eV/Å. A learned potential proposes how the ions follow a strain or a field, and directions in which it slides are pinned. That can leave one cell's modulus a fifth too high. The moduli are Voigt's averages, an upper bound. Neighbours are counted within 1.32 times the cation's usual distance to its three nearest anions, and their means are over the cations. The mean bond length averages each kind of bond's median. The formation energy is from the elements' crystals and molecules, whose runs had their own cutoff and k-meshes, with no correction. The electrons' responses are plain r²SCAN's. ε∞ is from our DFT code, by perturbation theory on a 3×3×3 mesh, with the cells as VASP had relaxed them. The ions' part of κ is VASP's, with Born charges from a finite field at one k-point. The spectrum is VASP's, of independent electrons on a 3×3×3 mesh, with the empty bands raised by HSE06's shift. Tauc's line is fitted where α is 30,000 to 200,000 per cm, and no gap is given where it ends well below the cells' lowest transitions. The index is at 633 nm, from our DFT code's ε∞, with that spectrum's dispersion.", "check_against_measurements": {"summary": "Against measurements on dense films and bulk glasses of oxides and oxynitrides, this method's mean error, and its root-mean-square error in a change, were: density 1% low and 5% (45 cases); Young's modulus 18% low and 21% (29 cases); index 1% high and 3% (34 cases); dielectric constant κ 3% low and 37% (76 cases); Tauc gap 13% low and 23% (31 cases, and 1 with no value). Over amorphous materials of all sorts, they were 1% high and 2% for 50 bond lengths, and 1% high and 13% for 53 coordination numbers. No formation energy or thermal conductivity was compared. Those cases had ε∞ from VASP's finite field at one k-point, so the index and κ with our DFT code's ε∞ haven't been compared with measurements.", "properties": {"density": {"bar": "met", "least_change_taken_as_resolved": "12%"}, "Young's modulus": {"bar": "missed, with an error in a change of 21% (23% among films), against a bar of 11% and 64% for predicting no change", "least_change_taken_as_resolved": "26%"}, "refractive index": {"bar": "missed, with an error in a change of 4.1% among films, against a bar of 3.5% and 19% for predicting no change", "least_change_taken_as_resolved": "7%"}, "dielectric constant κ": {"bar": "missed, with an error in a change of 37% (45% among films), against a bar of 15% and 90% for predicting no change", "least_change_taken_as_resolved": "57%"}, "mean bond length": {"bar": "missed, with an error in a change of 2.7% among films, against a bar of 2% and 22% for predicting no change", "least_change_taken_as_resolved": "4%"}, "mean coordination number": {"bar": "missed, with an error in a change of 13% (15% among films), against a bar of 10% and 69% for predicting no change", "least_change_taken_as_resolved": "17%"}}}, "density_g_per_cm3": {"mean": 6.909, "standard_error": 0.039, "cells": 6}, "youngs_modulus_gpa": {"mean": 112.977, "standard_error": 3.787, "cells": 6}, "refractive_index": {"mean": 2.213, "standard_error": 0.007, "cells": 4}, "static_dielectric_constant": {"mean": 16.956, "standard_error": 0.201, "cells": 4}, "mean_coordination": {"mean": 5.668, "standard_error": 0.024, "cells": 6}, "mean_bond_length_angstrom": {"mean": 2.153, "standard_error": 0.002, "cells": 6}, "formation_energy_ev_per_atom": {"mean": -1.799, "standard_error": 0.004, "cells": 6}, "reuss_lower_bound_on_youngs_modulus_gpa": 105.427, "neighbours": {"Ga": {"O": {"number": 4.167, "median_distance_angstrom": 1.882}}, "In": {"O": {"number": 5.75, "median_distance_angstrom": 2.17}}, "O": {"Ga": {"number": 0.137, "median_distance_angstrom": 1.882}, "In": {"number": 3.349, "median_distance_angstrom": 2.17}, "Sn": {"number": 0.22, "median_distance_angstrom": 2.07}}, "Sn": {"O": {"number": 5.714, "median_distance_angstrom": 2.07}}}, "notes_on_the_results": {"remarks": ["1 of the 6 melts showed Bragg peaks at first, and ended amorphous only when cooled again, faster.", "HSE06's highest filled and lowest empty levels at Γ, which may be a defect's, lie 2.16, 1.95, 2.03, 2.01 eV apart in the cells. It puts the six levels on each side of the gap 1.06 eV further apart, on average, than r²SCAN does.", "No Tauc gap is given, since the fitted line ends below the cells' lowest transitions.", "The cells' own indices are 2.215, 2.197, 2.231, 2.208, and those cells' mean density is 6.872 g/cm³.", "These cells' mean spectrum absorbs at the index's wavelength (α is about 1,000 cm⁻¹), so that figure is the real part."]}, "run_times": ["r²SCAN response to a field in our DFT code, 4 runs (99 to 101 atoms): 27 to 33 s each on one H100."]}